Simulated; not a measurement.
{"formula": "PbTe", "space_group": "Fm-3m", "property": "vacancy", "of": {"defect": "Pb vacancy", "charge": 0}, "method": {"name": "r²SCAN+rVV10 supercell, relaxed in a fixed cell", "program": "dft", "known_error": "In 25 pure metals the vacancy's energy was 0.3 eV from the measured one on average and up to 1.1 eV off, and five vacancies other than O's in compounds with a gap were 0.2 to 1.1 eV too low; no alloy or metallic compound was checked, and of magnetic compounds only two oxides, whose O vacancies were 0.3 and 0.9 eV too high."}, "notes": ["It is in a supercell of 64 atoms that repeats every 13.0 Å.", "In the compound the chemical potential of Pb is at most its element's, and wherever it is lower, the vacancy costs less by as much.", "A hybrid might put the form with bonded anions lowest, since a functional without exact exchange favours holes that are spread out. HSE with 34.5% exact exchange and spin–orbit coupling puts the Te–Te pair of CdTe's Cd vacancy 0.52 eV under the tetrahedral form (Kavanagh et al., arXiv:2103.00984).", "This functional tends to spread holes that may really be localised, with a distortion and a deep level, and no starting structure was made to localise a single one.", "Only the neutral defect was calculated, though in a crystal with a gap a charged one may cost less.", "The values leave out spin–orbit coupling.", "The remaining notes are on the crystal's structure and ground state.", "The ground state's two gaps alone don't show whether spin–orbit coupling has inverted the bands.", "Without spin–orbit coupling, the gap in r²SCAN+rVV10 of a compound of Pb, Bi or Po can be far wider than the real one, as it is in PbTe and Bi₂Te₃.", "With spin–orbit coupling a gap in r²SCAN+rVV10 is usually too narrow, unless the bands are inverted, so it needn't be nearer the real one than the gap without."], "caution": "Some of these results are doubtful; see the notes after them.", "structure": {"cell": {"a": 6.492}, "sites": [["Pb", "4a", 0, 0, 0], ["Te", "4b", 0.5, 0.5, 0.5]], "relaxed_in": "r²SCAN+rVV10", "starting_structure": "a measured one from the Crystallography Open Database"}, "values": {"formation_energy_with_its_atom_put_in_its_element_eV": 2.12, "the_same_with_no_atom_moved_eV": 2.3, "element_as": "fcc Pb (space group Fm-3m)", "change_of_net_moment_muB": 0.0}, "ground_state": {"method": "r²SCAN+rVV10", "program": "dft", "energy_above_hull_meV_per_atom": 0, "magnetic_order": "none"}, "notes_on_the_results": {"notes": ["Relaxing moves the nearest atoms: 6 Te by 0.01 Å outwards.", "The crystal's gap in r²SCAN+rVV10 is 1.02 eV, and the vacancy leaves 2.0 holes in the valence band or near it. Electrons or holes crowd the band of so small a cell, and an estimate of that, 0.37 eV, has been taken off the energy. Even so, the vacancy's energy can lie 0.5 eV from a lone one's.", "A learned potential (PET-OMat) gave DFT its first guess, and found no other low minimum by pushing the atoms around this vacancy. A further starting structure for DFT had a new bond between two of the vacancy's anions. That gave no clearly lower form. Also relaxed: the same site from a starting structure with bonded anions, 0.41 eV higher (its largest move is Te's 0.94 Å and its shortest new contact is Te–Te at 2.81 Å)."]}, "run_times": {"this_property": ["The learned potential PET-OMat, relaxations of a supercell with a vacancy (63 atoms, 1 defect position): 32 s on 16 vCPUs (AMD EPYC).", "r²SCAN+rVV10 relaxation in a fixed cell, 3 runs (4 k-points): from 35 s (64 atoms, 4 steps) to 86 s (63 atoms, 8 steps) on 16 vCPUs (AMD EPYC), summing to 2.6 min.", "r²SCAN+rVV10 single point, 5 runs (63 atoms): from 31 s (3×3×3 k-mesh) to 47 s (4 k-points, spin-polarised) on 16 vCPUs (AMD EPYC), summing to 3.3 min.", "r²SCAN+rVV10 single point, 3 runs: from 4 s (2 atoms, 128 k-points) to 46 s (63 atoms, 4 k-points) on 4 vCPUs (AMD EPYC), summing to 55 s.", "Together these used 1.8 vCPU-hours.", "Its runs, timed or not, include those on the perfect crystal, but not any shared ones behind its element's energy."]}}